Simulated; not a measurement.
{"material": "amorphous Sn₄₃Ga₃₄Zn₂₃ oxide", "family": "amorphous oxide semiconductors", "design": {"base": "Sn", "second": "Zn", "second_percent": 23, "third": "Ga", "third_percent": 34, "fourth": null, "fourth_percent": 0}, "nominal_atomic_percent": {"Ga": 13.08, "O": 61.54, "Sn": 16.54, "Zn": 8.85}, "method": "One cell of this glass, which learned potentials quenched from the melt and DFT then relaxed. One cell's values scatter about the glass's. Springs kept the hot anions from pairing. So fast a quench leaves more disorder than a real glass has, and the composition may really crystallise or unmix. VASP then calculated the cells in r²SCAN+rVV10 at one k-point, without spin. A cell counts as relaxed if no force is over 0.15 eV/Å. A learned potential proposes how the ions follow a strain or a field, and directions in which it slides are pinned. That can leave one cell's modulus a fifth too high. The moduli are Voigt's averages, an upper bound. Neighbours are counted within 1.32 times the cation's usual distance to its three nearest anions, and their means are over the cations. The mean bond length averages each kind of bond's median. The formation energy is from the elements' crystals and molecules, whose runs had their own cutoff and k-meshes, with no correction. The electrons' responses are plain r²SCAN's. ε∞ is from our DFT code, by perturbation theory on a 3×3×3 mesh, with the cells as VASP had relaxed them. The ions' part of κ is VASP's, with Born charges from a finite field at one k-point. The spectrum is VASP's, of independent electrons on a 3×3×3 mesh, with the empty bands raised by HSE06's shift. Tauc's line is fitted where α is 30,000 to 200,000 per cm, and no gap is given where it ends well below the cells' lowest transitions. The index is at 633 nm, from our DFT code's ε∞, with that spectrum's dispersion.", "check_against_measurements": {"summary": "Against measurements on dense films and bulk glasses of oxides and oxynitrides, this method's mean error, and its root-mean-square error in a change, were: density 1% low and 5% (45 cases); Young's modulus 18% low and 21% (29 cases); index 1% high and 3% (34 cases); dielectric constant κ 3% low and 37% (76 cases); Tauc gap 13% low and 23% (31 cases, and 1 with no value). Over amorphous materials of all sorts, they were 1% high and 2% for 50 bond lengths, and 1% high and 13% for 53 coordination numbers. No formation energy or thermal conductivity was compared. Those cases had ε∞ from VASP's finite field at one k-point, so the index and κ with our DFT code's ε∞ haven't been compared with measurements.", "properties": {"density": {"bar": "met", "least_change_taken_as_resolved": "12%"}, "Young's modulus": {"bar": "missed, with an error in a change of 21% (23% among films), against a bar of 11% and 64% for predicting no change", "least_change_taken_as_resolved": "26%"}, "refractive index": {"bar": "missed, with an error in a change of 4.1% among films, against a bar of 3.5% and 19% for predicting no change", "least_change_taken_as_resolved": "7%"}, "dielectric constant κ": {"bar": "missed, with an error in a change of 37% (45% among films), against a bar of 15% and 90% for predicting no change", "least_change_taken_as_resolved": "57%"}, "mean bond length": {"bar": "missed, with an error in a change of 2.7% among films, against a bar of 2% and 22% for predicting no change", "least_change_taken_as_resolved": "4%"}, "mean coordination number": {"bar": "missed, with an error in a change of 13% (15% among films), against a bar of 10% and 69% for predicting no change", "least_change_taken_as_resolved": "17%"}}}, "atoms_in_the_cell": {"Ga": 14, "O": 64, "Sn": 17, "Zn": 9}, "density_g_per_cm3": 5.98, "youngs_modulus_gpa": 123.442, "mean_coordination": 5.1, "mean_bond_length_angstrom": 1.998, "formation_energy_ev_per_atom": -1.795, "static_dielectric_constant": 13.241, "refractive_index": 2.048, "bulk_modulus_gpa": 106.276, "shear_modulus_gpa": 47.245, "electronic_dielectric_constant": 4.027, "hse06_gap_between_levels_at_gamma_ev": 2.636, "failures": [], "structure_from_the_learned_potential": {"cubic_cell_side_angstrom": 10.85, "positions_angstrom": {"Ga": [[7.995, 9.519, 9.786], [4.067, 2.968, 6.572], [7.369, 7.171, 1.858], [6.039, 8.983, 3.617], [8.292, 2.994, 0.497], [10.187, 6.045, 0.528], [10.823, 6.429, 5.817], [4.464, 5.775, 1.602], [6.377, 2.864, 2.86], [9.651, 1.808, 7.761], [2.495, 0.668, 0.663], [2.079, 2.694, 8.721], [0.511, 3.498, 0.667], [2.384, 5.566, 10.265]], "O": [[8.584, 1.766, 9.493], [1.924, 2.469, 1.311], [9.684, 4.22, 10.796], [2.183, 2.379, 6.832], [4.853, 8.539, 8.023], [10.65, 7.577, 7.202], [10.121, 1.977, 1.044], [3.467, 10.28, 5.11], [5.248, 7.396, 3.695], [8.598, 9.392, 6.201], [9.174, 10.014, 0.481], [3.207, 6.001, 3.046], [6.496, 9.773, 0.057], [7.707, 6.193, 3.377], [2.782, 6.838, 0.721], [7.564, 8.823, 2.623], [3.727, 3.605, 8.344], [5.406, 4.574, 2.995], [2.012, 3.865, 4.164], [6.838, 1.541, 4.281], [9.324, 0.182, 3.534], [6.238, 6.865, 6.388], [2.892, 0.485, 2.503], [2.833, 1.365, 9.754], [10.042, 3.122, 4.344], [3.892, 4.563, 0.216], [9.661, 10.023, 8.841], [8.1, 3.545, 2.416], [3.941, 10.325, 0.244], [6.89, 10.356, 8.345], [0.926, 9.37, 5.406], [8.475, 6.788, 0.404], [7.304, 1.431, 1.363], [10.232, 3.461, 7.238], [4.133, 2.351, 4.678], [5.401, 10.554, 2.934], [8.534, 5.368, 8.479], [7.51, 7.938, 8.904], [9.253, 5.655, 5.567], [0.408, 6.321, 9.871], [0.988, 6.671, 4.284], [1.33, 3.977, 9.82], [7.109, 4.226, 5.198], [1.579, 9.343, 7.984], [10.248, 0.676, 6.323], [5.489, 5.735, 9.012], [0.58, 5.072, 1.661], [1.177, 1.46, 4.115], [0.993, 10.529, 0.105], [6.378, 3.425, 8.041], [4.362, 4.893, 5.938], [2.818, 6.441, 8.687], [1.228, 5.076, 6.33], [5.036, 1.321, 6.837], [6.912, 4.178, 10.757], [1.562, 8.996, 2.55], [0.381, 1.473, 8.832], [5.902, 6.71, 0.824], [5.571, 1.719, 10.002], [4.809, 2.224, 1.982], [7.991, 1.643, 6.804], [3.264, 7.252, 6.04], [10.569, 7.458, 1.669], [6.322, 9.84, 5.348]], "Sn": [[5.19, 3.748, 9.736], [7.272, 6.07, 9.842], [8.742, 4.589, 4.007], [6.563, 1.457, 8.232], [5.515, 0.535, 0.947], [4.441, 6.547, 7.522], [10.144, 0.622, 10.309], [10.504, 9.577, 6.982], [0.731, 3.122, 5.66], [1.535, 6.915, 2.331], [1.815, 10.372, 3.94], [2.651, 5.648, 4.95], [6.799, 8.722, 7.102], [5.978, 5.777, 4.563], [8.378, 0.414, 5.255], [5.099, 0.602, 4.868], [2.946, 2.458, 3.045]], "Zn": [[10.359, 1.735, 3.004], [2.024, 10.779, 8.971], [10.342, 4.752, 8.833], [0.07, 9.224, 1.224], [4.948, 9.232, 9.816], [1.187, 7.46, 8.547], [2.721, 9.035, 6.389], [8.142, 10.584, 2.05], [7.788, 4.459, 7.01]]}}, "structure_relaxed_by_dft": {"cubic_cell_side_angstrom": 10.856, "positions_angstrom": {"Ga": [[8.007, 9.518, 9.788], [4.071, 2.968, 6.569], [7.368, 7.194, 1.854], [6.032, 8.981, 3.628], [8.294, 2.999, 0.491], [10.184, 6.056, 0.534], [10.82, 6.431, 5.83], [4.458, 5.789, 1.597], [6.391, 2.855, 2.857], [9.652, 1.818, 7.778], [2.51, 0.677, 0.67], [2.081, 2.687, 8.72], [0.512, 3.509, 0.667], [2.39, 5.57, 10.261]], "O": [[8.591, 1.771, 9.513], [1.94, 2.489, 1.308], [9.684, 4.235, 10.802], [2.185, 2.373, 6.828], [4.855, 8.539, 8.022], [10.637, 7.585, 7.216], [10.136, 1.98, 1.043], [3.46, 10.299, 5.117], [5.239, 7.382, 3.672], [8.601, 9.415, 6.194], [9.182, 10.021, 0.481], [3.196, 5.981, 3.051], [6.504, 9.77, 0.06], [7.709, 6.198, 3.375], [2.779, 6.839, 0.729], [7.575, 8.835, 2.649], [3.728, 3.611, 8.344], [5.403, 4.569, 2.984], [2.015, 3.858, 4.181], [6.857, 1.528, 4.289], [9.35, 0.179, 3.531], [6.242, 6.864, 6.379], [2.888, 0.494, 2.517], [2.851, 1.366, 9.761], [10.021, 3.106, 4.363], [3.893, 4.565, 0.209], [9.67, 10.042, 8.836], [8.115, 3.549, 2.411], [3.949, 10.319, 0.247], [6.892, 10.359, 8.351], [0.92, 9.372, 5.406], [8.475, 6.813, 0.395], [7.31, 1.437, 1.365], [10.243, 3.468, 7.249], [4.15, 2.353, 4.674], [5.401, 10.561, 2.939], [8.536, 5.368, 8.485], [7.517, 7.938, 8.892], [9.249, 5.642, 5.579], [0.412, 6.328, 9.884], [0.983, 6.677, 4.295], [1.33, 3.977, 9.824], [7.115, 4.215, 5.179], [1.579, 9.352, 7.988], [10.27, 0.69, 6.33], [5.49, 5.733, 9.009], [0.567, 5.075, 1.691], [1.17, 1.464, 4.128], [0.997, 10.547, 0.11], [6.384, 3.423, 8.042], [4.365, 4.89, 5.937], [2.819, 6.448, 8.68], [1.224, 5.069, 6.34], [5.042, 1.317, 6.838], [6.91, 4.186, 10.761], [1.582, 8.999, 2.557], [0.39, 1.475, 8.848], [5.9, 6.724, 0.812], [5.583, 1.717, 10.011], [4.814, 2.22, 1.973], [7.996, 1.638, 6.813], [3.267, 7.251, 6.037], [10.569, 7.472, 1.681], [6.287, 9.819, 5.366]], "Sn": [[5.193, 3.746, 9.737], [7.272, 6.076, 9.843], [8.752, 4.601, 3.996], [6.562, 1.455, 8.233], [5.526, 0.528, 0.945], [4.446, 6.549, 7.52], [10.149, 0.624, 10.318], [10.51, 9.588, 6.982], [0.723, 3.104, 5.663], [1.532, 6.922, 2.341], [1.81, 10.383, 3.948], [2.644, 5.645, 4.958], [6.799, 8.727, 7.098], [5.974, 5.768, 4.556], [8.411, 0.434, 5.252], [5.104, 0.598, 4.873], [2.96, 2.477, 3.041]], "Zn": [[10.373, 1.744, 2.996], [2.012, 10.773, 9.007], [10.35, 4.759, 8.831], [0.082, 9.233, 1.228], [4.953, 9.219, 9.825], [1.185, 7.472, 8.557], [2.73, 9.04, 6.396], [8.149, 10.588, 2.058], [7.796, 4.478, 6.997]]}}, "run_times": ["r²SCAN response to a field in our DFT code, 4 runs (96 to 104 atoms): 26 to 31 s each on one H100."]}